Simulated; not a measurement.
{"property": "adsorption energy", "adsorbate": "CoCp(CO)2", "adsorbate_name": "dicarbonyl(cyclopentadienyl)cobalt", "adsorbate_formula": "C7H5CoO2", "surface": "a free monolayer of WS₂", "series": ["Adsorption of CoCp(CO)2 on layered materials, changing the material"], "definition": "The energy of the slab with one adsorbate, less those of the relaxed clean slab and the free adsorbate, so that a negative one means binding. It has no zero-point, thermal or spin–orbit term.", "method": "Plane-wave PAW DFT, with a dipole correction and Gaussian smearing of 0.01 eV, extrapolated to none. r²SCAN+rVV10 relaxed the slabs at a cutoff of 570 eV with a shifted 2×2 mesh. rev-vdW-DF2, RPBE-D3, HSE06-D3 and ωB97M-V are self-consistent single points on those structures, at 510 eV (570 for ωB97M-V). D3 is the dftd3 library's, with zero damping for RPBE and Becke–Johnson damping for HSE06. The free adsorbate is in a box, at Γ, relaxed from a conformer that the learned potential OrbMol chose. The DFT code's cutoffs are the middle of a smooth edge, and its single points have its search for lower electronic states. The slab's runs have no spin, and that with the adsorbate was tested for a magnetic state.", "slab": "The sheet has the bulk crystal's lattice, and one atom is held so that it can't drift. Its cell has 32 S and 16 W, and one adsorbate on one side, which is 0.72 per nm².", "search": "The learned potential PET-MAD with D3 and another learned potential proposed poses from 240 starts and 48 further moves. DFT took a few steps in 14 trials, and went on to relax 4. The search was for the whole molecule, and didn't look for its reactions, whose products may lie much lower. A further search with PET-MAD, from 80 more starts, let the molecule's ligands slip on its metal, and DFT's trials include its best whole poses. Starts were put in contact, so a barrier may lie between the gas and a structure here.", "known_errors": "Against 9 measured energies of hydrocarbons, N₂ and CO on graphite or graphene, r²SCAN+rVV10 passed our check. It missed them by 0.01 eV on average (3% of their mean), and changes between like cases by 0.02 eV (7%). The other methods' errors in the energies were 6% in rev-vdW-DF2 and 6% in RPBE-D3. None of those adsorbates had Co, so this case counts as unchecked. In 76 adsorptions of molecules on silicon and, less often, its oxide and nitride, mostly weak ones, the mean differences from our values corrected to CCSD(T) were 8% (0.05 eV) for r²SCAN+rVV10, 10% for rev-vdW-DF2, 12% for ωB97M-V, 15% for RPBE-D3 and 17% for HSE06-D3. In 70 random cases, two searches that were at least as thorough as this one differed by over 0.05 eV in five (by up to 1.2 eV, or about 50%), and in a sixth only one of them found a minimum with the molecule whole. So a lower structure is missed in a few per cent or more. In 25 cases, 1.3 to 2 times the area moved the energy by 0.02 eV on average (1%), and 0.19 at most. In 27 cases on nine crystalline faces, a slab half as thick again moved it by 0.01 eV on average (1%) and 0.08 at most, but on rutile TiO₂(110) the thickness moved it by up to 0.3 eV (12%).", "adsorption_energy_eV": {"r²SCAN+rVV10": -0.53, "rev-vdW-DF2": -0.48, "RPBE-D3": -0.58, "HSE06-D3": -0.75, "ωB97M-V": -0.61}, "agreement": "The 5 functionals agree on the sign. They span 0.27 eV, or 51% of r²SCAN+rVV10's value.", "log10_of_the_desorption_rate_per_s": {"about": "Only an estimate, which takes the binding energy for the barrier. Its prefactor of 1e16 per second is assumed, and could be off by two or three powers of ten. Each 0.1 eV of error in the energy is about another, and r²SCAN+rVV10 mostly binds too strongly, so the true rate is probably higher, and may lie outside the range. A reaction may come first.", "150 °C": {"r²SCAN+rVV10": 10, "range_over_the_functionals": [7, 10]}, "300 °C": {"r²SCAN+rVV10": 11, "range_over_the_functionals": [9, 12]}}, "in_r²SCAN+rVV10": {"geometry": {"about": "A bond here is a distance within 0.4 Å of the sum of two covalent radii, or 0.3 Å with H.", "binding": "No atom of it is within bonding distance of the surface, and it has no ordinary hydrogen bond.", "pair_that_comes_nearest_to_a_bond_ang": {"adsorbate Co to surface S": 3.9}, "height_of_its_lowest_O_over_the_outermost_S_ang": 3.01, "largest_move_in_the_slab_but_for_H_ang": {"S": 0.01}, "shortest_distance_to_its_periodic_images_ang": 7.68}, "parts_of_the_energy_eV": {"straining_the_slab": 0.0, "straining_the_adsorbate": 0.0, "joining_the_two_in_those_shapes": -0.53}, "rVV10's_term_within_the_whole_eV": -0.4, "bader_charges_e": {"net_on_the_adsorbate's_atoms": 0.0}, "dipole_of_the_free_adsorbate_debye": 3.1, "shift_of_the_vacuum_level_on_adsorption_eV": -0.4, "structure": {"about": "In Å, from the slab's nearest atom, with z along the outward normal.", "cell_ang": [[12.682, 0.0, 0.0], [-6.341, 10.983, 0.0], [0.0, 0.0, 24.0]], "adsorbate": ["Co 3.77 1.12 3.68", "C 3.18 0.19 5.46", "C 2.06 0.51 4.65", "C 2.16 -0.19 3.40", "C 3.36 -0.92 3.42", "C 4.01 -0.66 4.68", "H 3.39 0.55 6.45", "H 1.25 1.18 4.93", "H 1.45 -0.14 2.59", "H 3.76 -1.53 2.62", "H 4.97 -1.06 4.98", "C 3.29 2.71 3.26", "O 2.97 3.79 3.01", "C 5.41 1.43 3.28", "O 6.51 1.65 3.03"], "nearest_atoms_of_the_slab": ["S 0.00 0.00 0.00", "S 4.76 -2.75 0.00", "S 3.17 0.00 0.00", "S 6.34 0.00 0.00", "S 3.17 5.49 0.00", "S 1.58 2.74 0.00", "S 7.93 2.75 0.00", "S 4.76 2.74 0.00", "S 1.59 -2.75 0.00", "W 3.17 -1.83 -1.56"]}}, "orbital_levels_from_the_vacuum_eV": {"about": "A thin slab's edges differ from a thick crystal's, and may be those of either face. An empty level within 1.2 eV of the vacuum is left out.", "r²SCAN+rVV10": {"clean_slab_over_the_whole_zone": {"highest_filled": -5.95, "lowest_empty": -3.98}, "free_adsorbate": {"highest_filled": -5.24, "lowest_empty": -2.22}, "clean_slab_on_the_mesh": {"highest_filled": -6.01, "lowest_empty": -3.9}, "with_the_adsorbate_on_the_mesh": {"highest_filled": -5.12, "lowest_empty": -3.5, "shares_of_those_on_the_adsorbate": [0.96, 0.0]}}, "HSE06": {"clean_slab_over_the_whole_zone": {"highest_filled": -6.12, "lowest_empty": -3.79}, "free_adsorbate": {"highest_filled": -5.78, "lowest_empty": -1.35}, "clean_slab_on_the_mesh": {"highest_filled": -6.19, "lowest_empty": -3.69}, "with_the_adsorbate_on_the_mesh": {"highest_filled": -5.61, "lowest_empty": -3.37, "shares_of_those_on_the_adsorbate": [0.94, 0.0]}}}, "runs_below": "They are those on the slab with its adsorbate, and any that ran out of memory. The references' had like inputs, and are left out with their warnings. The first steps were stopped after six on purpose, which the DFT code can call a failure.", "run_times": ["relaxations with a learned potential, and not DFT (63 atoms): 36 s on one shared H100.", "search for poses with the learned potential PET-MAD-S 1.6.0 and D3, 2 runs (63 atoms): 511 to 768 s each on 16 vCPUs (AMD EPYC, Intel Xeon).", "r²SCAN+rVV10 first steps from several poses in the DFT code, 4 runs (63 atoms): 248 to 975 s each on 8 vCPUs (AMD EPYC, Intel Xeon).", "r²SCAN+rVV10 relaxation, 5 runs (63 atoms): 355 to 623 s each on 8 vCPUs (AMD EPYC, Intel Xeon).", "r²SCAN+rVV10 single point, 2 runs (63 atoms): 669 to 912 s each on 8 vCPUs (AMD EPYC, Intel Xeon).", "rev-vdW-DF2 and RPBE single points (63 atoms): 63 s on 8 vCPUs (AMD EPYC).", "HSE06 single point (63 atoms): 2,145 s on 8 vCPUs (Intel Xeon).", "run in the DFT code that needed more memory: 1,197 s on 8 vCPUs (AMD EPYC).", "ωB97M-V single point (63 atoms): 2,191 s on 16 vCPUs (AMD EPYC)."]}